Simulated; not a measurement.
{"subject": "A step of wet etching: the Si–Ge bond of SiH(SiH₃)₂–GeH₃, attacked in water by H₂O₂, as an oxidant, with 3 further water molecules", "context": "The cluster is a free molecule that stands for one site of SiGe, with no lattice to hold it. The etchant is met in peroxide baths. Clusters and etchants are crossed systematically, so this needn't be a workable etch, and one step's rate isn't a film's etch rate.", "cluster_smiles": "[SiH3][SiH:1]([SiH3])[GeH3:2]", "etchant_smiles": "[OH:3][OH:4]", "numbered_atoms": "1 is the centre, 2 leaves it, and 3 or an atom like it attacks, and parts from 4. Protons on N, O, S and halogens are free to move, so the names are of the starting forms.", "total_charge": 0, "method": {"search": "A learned potential (OrbMol-v2), with a correction for the solvent that we fitted to DFT, searched at random for the complexes, intermediates and saddles, with protons passing directly or by way of the other molecules. It kept only paths on which the named etchant breaks the named bond, though a water may bind the centre too, and which leave the cluster's other bonds whole. So an attack by another of the molecules, on another bond or on a capping group may be faster. Most of that search ran on a quicker network that we taught to copy the potential, which then refined the lowest. All structures are closed shells, so no path by way of radicals, or of the solid's own electrons and holes, was searched.", "structures_and_vibrations": "B3LYP-D4 in PySCF, in a C-PCM continuum of water with SMD's radii (but at least 2 Å for metals), then converged the lowest candidates, followed each saddle downhill to both its ends by relaxations in short steps, and gave the vibrations, by differences of its forces. Its basis is def2-SVP on H to F, and def2-TZVP on heavier atoms without the main groups' f functions, with diffuse functions on N, chalcogens and halogens. Every structure, vibration and energy here is from DFT or beyond. ", "energies": "Final energies are single points by PySCF, in the def2-TZVPD basis with density fitting, in SMD's continuum of water at 25 °C, with SMD18's radii for Br and I and at least 2 Å for each metal. Elements past Kr have def2's scalar-relativistic core potentials, and there is no other relativity, no spin–orbit coupling and no counterpoise correction. The second continuum is C-PCM, with 1.2 times the van der Waals radii (1.32 Å for H, and at least 2.4 Å for metals) and no surface tensions. The values in a vacuum are on the same structures. There most ions with two or more negative charges don't bind their last electrons, which only the basis holds in. CCSD(T) is a composite estimate of its basis limit in a vacuum, with ωB97M-V's solvation energy added: Hartree–Fock in quadruple zeta, MP2's correlation extrapolated from triple and quadruple zeta (both by PySCF), and Psi4's DLPNO-CCSD(T) less its local MP2 in triple zeta, with its normal cut-offs, but for a tight one on pairs and looser ones on triples. The bases are jun-cc-pV(n+d)Z for H, B to F and Al to Cl, cc-pwCVnZ for the d block, and aug-cc-pwCVnZ less its highest diffuse shell for the heavier p block, with core potentials from Cu on. The d block's outer cores and the heavier p block's d shells are correlated, and other cores are frozen. On 14 small reactions of ours, the local approximation was 0.014 eV (0.6% of their mean size) from canonical CCSD(T) on average, and at most 0.04 eV (3%), and bound every complex a little too weakly.", "charges_and_bond_orders": "Charges, Wiberg's bond orders (both in intrinsic atomic orbitals) and frontier levels are ωB97M-V's in SMD. Atoms are numbered by their lines in that point's own structure, and angles are in degrees.", "free_energies": "A free energy adds to each method's energy the zero-point and thermal terms of a rigid rotor and harmonic oscillator, with Grimme's free-rotor entropy for soft modes, at 1 mol/L. Each state is the lowest arrangement that was found for it, with no symmetry number or entropy of conformers, so values are for one bond. Changes of conformer and of hydrogen bonds, the moves of protons away from an intermediate's centre or within the reactants' and products' complexes, and a metal's uptake of water are all taken to be fast.", "barriers_and_rates": "The barrier is the largest rise in free energy along the path, from the separate reactants, their complex, or any intermediate that is reached before that rise's top. B3LYP-D4, with estimated thermal terms, judges which minima off the path are so reached. But where such a minimum seemed deep enough to raise the barrier, and its way in lay within about 30 kJ/mol of that top, ωB97M-V at 25 °C settles it for all methods. Every method's barrier is along the path that is lowest by ωB97M-V, which needn't be its own lowest. Rates are Eyring's, with no tunnelling or recrossing. The continuum is that of pure water at 25 °C at every temperature, which is a rough stand-in for a hot or concentrated bath, and its own entropy is counted in the energy. Bringing molecules together costs a gas's entropy here, so a barrier from the separate reactants probably grows too fast with temperature, by roughly 15 kJ/mol in 100 K, and these rates give no reliable activation energy."}, "known_errors": "These calculations missed their check against measurements, in every method. On 31 measured rates of molecules in water, ωB97M-V's barriers are 13 kJ/mol (17%) off on average, which is over a hundredfold in rate. It orders 49 of 53 clearly different pairs of molecules' rates rightly, but its differences are about as far off as the measured ones are large. Against 19 etch rates of Si, Ge and their compounds, each taken as one site's barrier, it's 27 kJ/mol (30%) off, and orders only 16 of 21 clear pairs rightly, so it doesn't predict selectivities. Its 22 activation energies are 30 kJ/mol (51%) too low on average. No molecule tested an oxidation, fluoride's attack on Si, or any bond of Si or Ge but Si–O, and nothing tested HfO₂, ZrO₂, a low-k film or any III–V compound but AlN. For bonds of Ge, ωB97M-V rightly makes SiGe slower than Si in TMAH, but with a barrier 40 kJ/mol (46%) too high. That of Ge in H₂O₂ is 57 (83%) too high, which wrongly makes it slower than Si there, though it really etches far faster. In our oxidations by peroxides, ωB97M-V is on average 14 kJ/mol (about 12% of the barrier) above CCSD(T) at 100 highest saddles whose O–O is over 1.7 Å, by up to 49, but on average level with it at 292 shorter ones. So a barrier with a long O–O is probably too high, and its choice between two mechanisms with unlike O–O lengths is unreliable. The products' complex is the lowest oxidised form that was found, which may lie further steps beyond the last saddle. In our own tests, three new searches in place of the one, with an earlier and less thorough way of following them up, moved 102 barriers by 4 kJ/mol (6%) on average, 13 of them by over 10, and by at most 26. Converging and vibrating the structures again in a triple-zeta basis on every atom moved 21 smaller cases' barriers by 1.2 kJ/mol (1.4%) on average, and by at most 4. The forces leave out the grid's response. Adding it, on a finer grid, moved 34 structures' free energies by 0.3 kJ/mol on average (0.4% of a typical barrier), and by at most 3.", "separate_reactants": {"about": "The zero of every level is the cluster alone at 1 mol/L, and the etchant together with its waters at 1 mol/L, each in the continuum.", "cluster": {"centre": "Si2", "centre's_charge": 0.04, "centre's_neighbours": [{"atoms": "Si2–Ge4", "group": "GeH₃, which leaves", "length_ang": 2.394, "bond_order": 0.99, "charge": 0.25}, {"atoms": "Si2–Si1", "group": "SiH₃", "length_ang": 2.345, "bond_order": 1.0, "charge": 0.41, "angle_from_the_leaving_atom": 110}, {"atoms": "Si2–Si3", "group": "SiH₃", "length_ang": 2.345, "bond_order": 1.0, "charge": 0.41, "angle_from_the_leaving_atom": 110}, {"atoms": "Si2–H8", "group": "H", "length_ang": 1.491, "bond_order": 0.96, "charge": -0.1, "angle_from_the_leaving_atom": 109}], "highest_filled_eV": -9.611, "lowest_empty_eV": 1.115}, "etchant_with_its_waters": {"molecules": "H₂O₂ + 3 H₂O", "highest_filled_eV": -10.452}}, "mechanism": "oxidation in several steps", "lowest_path_found": [{"point": "the reactants' complex", "molecules": "GeSi₃H₁₀ + H₂O₂ + 3 H₂O", "free_energy_at_25_C_kJ_per_mol": {"ωB97M-V": 32.2, "PBE0-D3(BJ)": 31.1, "r²SCAN-D4": 32.2, "LC-ωPBE-D3(BJ)": 31.6, "ωB97M-V in C-PCM": 44.9}, "energy_without_thermal_terms_by_ωB97M-V_kJ_per_mol": -23.4, "centre": "Si2", "centre's_charge": 0.04, "centre's_neighbours": [{"atoms": "Si2–Ge4", "group": "GeH₃, which leaves", "length_ang": 2.396, "bond_order": 0.99, "charge": 0.24}, {"atoms": "Si2–Si1", "group": "SiH₃", "length_ang": 2.345, "bond_order": 1.0, "charge": 0.42, "angle_from_the_leaving_atom": 109}, {"atoms": "Si2–Si3", "group": "SiH₃", "length_ang": 2.344, "bond_order": 1.0, "charge": 0.41, "angle_from_the_leaving_atom": 110}, {"atoms": "Si2–H13", "group": "H", "length_ang": 1.487, "bond_order": 0.96, "charge": -0.1, "angle_from_the_leaving_atom": 109}]}, {"point": "saddle 1", "what": "Between the two ends of its descents, Si2–O5 forms, H23 moves from O9 to O7 and H26 moves from O5 to O9.", "unstable_mode_per_cm": "488i", "that_mode_mostly_changes": ["O9–H23", "O7–H23"], "free_energy_at_25_C_kJ_per_mol": {"ωB97M-V": 102.6, "PBE0-D3(BJ)": 96.1, "r²SCAN-D4": 84.0, "LC-ωPBE-D3(BJ)": 108.0, "ωB97M-V in C-PCM": 107.8}, "energy_without_thermal_terms_by_ωB97M-V_kJ_per_mol": 56.5, "note": "By ωB97M-V, with the thermal terms, it lies under a neighbouring minimum, and so is no barrier from that side.", "centre": "Si2", "centre's_charge": 0.33, "centre's_neighbours": [{"atoms": "Si2–Ge4", "group": "GeH₃, which leaves", "length_ang": 2.552, "bond_order": 0.73, "charge": 0.0}, {"atoms": "Si2–Si1", "group": "SiH₃", "length_ang": 2.351, "bond_order": 0.95, "charge": 0.35, "angle_from_the_leaving_atom": 91}, {"atoms": "Si2–Si3", "group": "SiH₃", "length_ang": 2.34, "bond_order": 0.97, "charge": 0.36, "angle_from_the_leaving_atom": 91}, {"atoms": "Si2–O5", "group": "O(O)", "length_ang": 1.971, "bond_order": 0.32, "charge": -0.51, "hydrogen_bonds_accepted": 2, "angle_from_the_leaving_atom": 175}, {"atoms": "Si2–H13", "group": "H", "length_ang": 1.491, "bond_order": 0.9, "charge": -0.14, "angle_from_the_leaving_atom": 90}], "other_changing_bonds": [{"atoms": "O5–H26", "length_ang": 1.574, "bond_order": 0.17}, {"atoms": "O7–H23", "length_ang": 1.173, "bond_order": 0.46}, {"atoms": "O9–H23", "length_ang": 1.25, "bond_order": 0.38}, {"atoms": "O9–H26", "length_ang": 1.02, "bond_order": 0.67}]}, {"point": "intermediate 1", "what": "an adduct", "molecules": "GeSi₃H₁₁O₂⁻ + H₃O⁺ + 2 H₂O", "free_energy_at_25_C_kJ_per_mol": {"ωB97M-V": 107.2, "PBE0-D3(BJ)": 102.3, "r²SCAN-D4": 90.2, "LC-ωPBE-D3(BJ)": 114.5, "ωB97M-V in C-PCM": 112.6}, "energy_without_thermal_terms_by_ωB97M-V_kJ_per_mol": 54.5, "centre": "Si2", "centre's_charge": 0.34, "centre's_neighbours": [{"atoms": "Si2–Ge4", "group": "GeH₃, which leaves", "length_ang": 2.559, "bond_order": 0.73, "charge": -0.0}, {"atoms": "Si2–Si1", "group": "SiH₃", "length_ang": 2.352, "bond_order": 0.95, "charge": 0.35, "angle_from_the_leaving_atom": 90}, {"atoms": "Si2–Si3", "group": "SiH₃", "length_ang": 2.34, "bond_order": 0.97, "charge": 0.36, "angle_from_the_leaving_atom": 91}, {"atoms": "Si2–O5", "group": "O(O)", "length_ang": 1.95, "bond_order": 0.33, "charge": -0.51, "hydrogen_bonds_accepted": 2, "angle_from_the_leaving_atom": 175}, {"atoms": "Si2–H13", "group": "H", "length_ang": 1.493, "bond_order": 0.9, "charge": -0.15, "angle_from_the_leaving_atom": 89}]}, {"point": "saddle 2", "what": "Between the two ends of its descents, Ge4–O6 forms, Si2–Ge4 breaks, O5–O6 breaks, H23 moves from O7 to O5 and H25 moves from O8 to O7.", "unstable_mode_per_cm": "305i", "that_mode_mostly_changes": ["O5–O6", "Ge4–O6"], "free_energy_at_25_C_kJ_per_mol": {"ωB97M-V": 137.7, "PBE0-D3(BJ)": 122.9, "r²SCAN-D4": 95.7, "LC-ωPBE-D3(BJ)": 155.3, "ωB97M-V in C-PCM": 144.6}, "energy_without_thermal_terms_by_ωB97M-V_kJ_per_mol": 85.0, "centre": "Si2", "centre's_charge": 0.43, "centre's_neighbours": [{"atoms": "Si2–Ge4", "group": "GeH₃, which leaves", "length_ang": 2.579, "bond_order": 0.61, "charge": 0.06}, {"atoms": "Si2–Si1", "group": "SiH₃", "length_ang": 2.37, "bond_order": 0.93, "charge": 0.33, "angle_from_the_leaving_atom": 92}, {"atoms": "Si2–Si3", "group": "SiH₃", "length_ang": 2.35, "bond_order": 0.96, "charge": 0.33, "angle_from_the_leaving_atom": 96}, {"atoms": "Si2–O6", "group": "O(O)", "length_ang": 1.79, "bond_order": 0.53, "charge": -0.54, "hydrogen_bonds_accepted": 1, "angle_from_the_leaving_atom": 72}, {"atoms": "Si2–H13", "group": "H", "length_ang": 1.522, "bond_order": 0.78, "charge": -0.22, "angle_from_the_leaving_atom": 161}], "other_changing_bonds": [{"atoms": "Ge4–O6", "length_ang": 2.638, "bond_order": 0.14}, {"atoms": "O5–O6", "length_ang": 1.571, "bond_order": 0.86}, {"atoms": "O7–H25", "length_ang": 1.44, "bond_order": 0.24}, {"atoms": "O8–H25", "length_ang": 1.06, "bond_order": 0.59}]}, {"point": "the products' complex", "molecules": "GeSi₃H₁₀O + 4 H₂O", "free_energy_at_25_C_kJ_per_mol": {"ωB97M-V": -381.1, "PBE0-D3(BJ)": -362.2, "r²SCAN-D4": -372.2, "LC-ωPBE-D3(BJ)": -374.8, "ωB97M-V in C-PCM": -371.4}, "energy_without_thermal_terms_by_ωB97M-V_kJ_per_mol": -439.0, "centre": "Si2", "centre's_charge": 0.67, "centre's_neighbours": [{"atoms": "Si2–Ge4", "group": "GeH₃(O), which leaves", "length_ang": 3.186, "bond_order": 0, "charge": 0.81}, {"atoms": "Si2–Si1", "group": "SiH₃", "length_ang": 2.352, "bond_order": 0.97, "charge": 0.37}, {"atoms": "Si2–Si3", "group": "SiH₃", "length_ang": 2.356, "bond_order": 0.96, "charge": 0.34}, {"atoms": "Si2–O6", "group": "O(Ge)", "length_ang": 1.66, "bond_order": 0.75, "charge": -0.95, "hydrogen_bonds_accepted": 1}, {"atoms": "Si2–H13", "group": "H", "length_ang": 1.493, "bond_order": 0.91, "charge": -0.15}]}], "barrier": {"at_25_C_kJ_per_mol": {"ωB97M-V": 137.7, "PBE0-D3(BJ)": 122.9, "r²SCAN-D4": 95.7, "LC-ωPBE-D3(BJ)": 155.3, "ωB97M-V in C-PCM": 144.6}, "range_over_the_methods_kJ_per_mol": 59.6, "that_range_as_percent_of_ωB97M-V's_barrier": 43, "by_ωB97M-V_it_runs": "from the separate reactants to saddle 2", "its_parts_by_ωB97M-V_kJ_per_mol": {"energy_in_a_vacuum": 76.3, "the_continuum": 8.7, "zero_point_energy": -3.4, "thermal_enthalpy": -2.2, "minus_T_times_entropy": 58.2}, "the_same_rise_by_the_structures'_B3LYP-D4_kJ_per_mol": 136.7}, "rates": [{"celsius": 25, "barrier_by_ωB97M-V_kJ_per_mol": 137.7, "log10_of_the_rate_per_second_with_1_mol_per_L_of_etchant": {"ωB97M-V": -11.3, "PBE0-D3(BJ)": -8.7, "r²SCAN-D4": -4.0, "LC-ωPBE-D3(BJ)": -14.4, "ωB97M-V in C-PCM": -12.5}, "log10_of_the_dilute_rate_constant_from_the_separate_reactants_by_ωB97M-V_L_per_mol_s": -11.3}, {"celsius": 80, "barrier_by_ωB97M-V_kJ_per_mol": 148.8, "log10_of_the_rate_per_second_with_1_mol_per_L_of_etchant": {"ωB97M-V": -9.1, "PBE0-D3(BJ)": -7.0, "r²SCAN-D4": -2.9, "LC-ωPBE-D3(BJ)": -11.8, "ωB97M-V in C-PCM": -10.2}}], "net_reaction": {"about": "That bond's reaction with the neutral reagent, between separate molecules in the continuum with no explicit water, each at 1 mol/L but for water, which is pure. The path's own products may differ from these, as by taking up water. Against eight measured equilibria, ωB97M-V's net reactions are 28 kJ/mol (109%) too favourable for the four in which HF replaces a borate's OH, and 6 (47%) off on average for the rest.", "smiles": "OO + [SiH3][SiH]([SiH3])[GeH3] >> O + [SiH3][SiH]([SiH3])[O][GeH3]", "free_energy_at_25_C_kJ_per_mol": {"ωB97M-V": -403.6, "PBE0-D3(BJ)": -382.7, "r²SCAN-D4": -393.0, "LC-ωPBE-D3(BJ)": -397.6, "CCSD(T)": -408.9, "ωB97M-V in C-PCM": -400.2}, "energy_without_thermal_terms_by_ωB97M-V_kJ_per_mol": -417.6}, "other_saddles_or_held_points": {"about": "These are the structures' own B3LYP-D4 energies, with no thermal terms, above the reactants' complex. None is on the paths above.", "list": [{"between": ["the reactants' complex", "the products' complex"], "is_a_saddle": true, "energy_kJ_per_mol": 111.8, "changing_bonds_ang": ["Si–Ge 2.54", "Si–O 1.96", "Ge–O 2.62", "O–O 1.74", "O–H 1.04", "O–H 1.52"]}, {"between": ["the reactants' complex", "an intermediate with the bond broken and a new group on the centre"], "is_a_saddle": true, "energy_kJ_per_mol": 116.2, "changing_bonds_ang": ["Si–Ge 2.97", "O–H 1.53", "O–H 1.03"]}]}, "starts_in_the_search": 7790, "series": ["SiH–GeH₃, with SiH₃ or GeH₃ on the centre, in which what changes is the number of GeH₃ groups on the centre", "SiH(SiH₃)₂–GeH₃ with each etchant"], "structures_ang": {"the separate cluster": ["Si 1.627 1.515 -0.111", "Si -0.474 0.474 -0.096", "Si -0.843 -0.536 1.988", "Ge -0.568 -1.183 -1.822", "H 1.716 2.557 0.947", "H 2.687 0.503 0.139", "H 1.893 2.158 -1.426", "H -1.531 1.496 -0.341", "H -0.797 0.468 3.085", "H -2.167 -1.211 2.024", "H 0.210 -1.555 2.241", "H 0.528 -2.243 -1.591", "H -0.344 -0.548 -3.210", "H -1.937 -1.895 -1.826"], "the reactants' complex": ["Si -1.563 1.743 -2.889", "Si -0.829 0.862 -0.844", "Si -0.386 2.603 0.662", "Ge -2.527 -0.572 0.050", "O 3.526 -0.411 1.206", "O 2.469 0.557 1.374", "O 2.714 -1.684 -1.023", "O 0.534 -1.105 2.365", "O 0.584 -2.875 0.210", "H -1.886 0.655 -3.851", "H -0.527 2.616 -3.504", "H -2.790 2.555 -2.673", "H 0.409 0.072 -1.073", "H -1.594 3.461 0.788", "H 0.741 3.451 0.193", "H -0.053 2.073 2.010", "H -2.443 -1.977 -0.586", "H -3.926 0.008 -0.240", "H -2.386 -0.728 1.579", "H 3.277 -0.860 0.348", "H 1.749 0.018 1.789", "H 1.906 -2.131 -0.661", "H 2.374 -1.038 -1.661", "H -0.343 -0.702 2.473", "H 0.736 -1.507 3.225", "H 0.494 -2.280 0.989", "H -0.262 -2.803 -0.257"], "saddle 1": ["Si 1.744 -0.228 0.956", "Si -0.124 -1.383 0.119", "Si -2.104 -1.304 1.363", "Ge 0.616 -3.505 1.329", "O -0.560 0.234 -0.921", "O -1.719 0.032 -1.775", "O 0.552 3.740 -1.137", "O 1.140 1.633 -2.502", "O -1.070 2.521 0.176", "H 1.761 -0.381 2.437", "H 1.822 1.230 0.659", "H 2.995 -0.848 0.434", "H -0.102 -2.122 -1.177", "H -2.928 -2.526 1.142", "H -1.761 -1.275 2.814", "H -2.979 -0.128 1.094", "H 0.762 -3.485 2.887", "H 2.003 -4.069 0.869", "H -0.333 -4.728 1.092", "H 0.577 1.022 -1.953", "H 2.051 1.321 -2.390", "H -1.340 -0.437 -2.540", "H -0.250 3.214 -0.462", "H 0.116 4.402 -1.702", "H 0.872 2.983 -1.747", "H -0.913 1.578 -0.181", "H -0.828 2.506 1.117"], "intermediate 1": ["Si 1.807 -0.228 0.876", "Si -0.092 -1.386 0.112", "Si -2.026 -1.310 1.427", "Ge 0.694 -3.497 1.325", "O -0.546 0.207 -0.917", "O -1.723 0.009 -1.749", "O 0.605 3.710 -1.067", "O 1.122 1.664 -2.406", "O -1.026 2.489 0.372", "H 1.907 -0.414 2.350", "H 1.854 1.238 0.611", "H 3.034 -0.820 0.273", "H -0.116 -2.152 -1.170", "H -1.629 -1.186 2.858", "H -2.958 -0.185 1.131", "H -2.810 -2.573 1.307", "H 0.820 -3.485 2.886", "H 2.102 -4.026 0.884", "H -0.219 -4.746 1.069", "H 0.789 1.705 -3.316", "H 0.514 1.036 -1.916", "H -1.385 -0.559 -2.465", "H 1.383 3.972 -0.544", "H -0.107 3.279 -0.407", "H 0.887 2.903 -1.691", "H -0.933 1.593 -0.067", "H -1.947 2.762 0.234"], "saddle 2": ["Si 1.821 -2.053 2.274", "Si 0.496 -0.809 0.753", "Si 0.671 1.404 1.524", "Ge 2.437 -0.661 -0.939", "O -1.683 -1.493 -1.002", "O -0.155 -1.148 -0.880", "O -3.127 0.447 0.171", "O -2.291 2.270 -1.314", "O -0.482 1.028 -2.506", "H 3.241 -1.610 2.377", "H 1.245 -2.007 3.653", "H 1.867 -3.499 1.898", "H -0.827 -1.213 1.386", "H 2.088 1.855 1.638", "H 0.040 1.592 2.864", "H -0.002 2.366 0.604", "H 3.685 -0.146 -0.154", "H 2.356 0.288 -2.173", "H 2.898 -2.028 -1.529", "H -1.703 -2.394 -0.636", "H -1.509 1.791 -1.846", "H -2.859 0.570 1.096", "H -2.604 -0.334 -0.161", "H -2.988 2.511 -1.950", "H -2.683 1.540 -0.655", "H 0.363 1.503 -2.548", "H -0.298 0.229 -1.947"], "the products' complex": ["Si 0.996 2.428 -1.956", "Si 1.635 0.277 -1.252", "Si 0.430 -1.371 -2.428", "Ge 1.957 -1.082 1.612", "O -2.052 -1.666 0.711", "O 1.394 0.158 0.386", "O -2.522 0.818 -0.381", "O -0.643 1.706 1.475", "O -1.435 -0.395 3.078", "H 1.631 3.481 -1.120", "H -0.479 2.596 -1.889", "H 1.425 2.618 -3.369", "H 3.084 0.087 -1.555", "H 0.671 -2.726 -1.861", "H -1.030 -1.099 -2.387", "H 0.862 -1.376 -3.853", "H 3.436 -1.350 1.295", "H 1.739 -0.391 2.960", "H 1.077 -2.323 1.417", "H -2.143 0.860 -1.272", "H -2.836 -2.224 0.826", "H 0.145 1.236 1.124", "H -2.400 -0.121 -0.094", "H -1.335 1.516 0.799", "H -1.120 0.415 2.603", "H -0.646 -0.748 3.517", "H -1.843 -1.324 1.616"]}, "run_times": ["search by a learned potential (OrbMol-v2) plus a model of solvation (27 atoms): 722 s on 32 vCPUs (AMD EPYC).", "convergence of saddles, with the descents to their ends, by B3LYP-D4 in C-PCM water, in PySCF, 5 runs (27 atoms): 481 to 1,809 s each on 8 vCPUs (AMD EPYC).", "relaxation of the lowest candidates by B3LYP-D4 in C-PCM water, in PySCF, 3 runs (27 atoms): 340 to 812 s each on 8 vCPUs (AMD EPYC).", "vibrations by B3LYP-D4 in C-PCM water, in PySCF, 7 runs (14 to 27 atoms): 124 to 1,089 s each on 16 vCPUs (AMD EPYC).", "def2-TZVPD single points in PySCF, in four functionals in SMD water, and in ωB97M-V also in C-PCM and a vacuum, 12 runs (3 to 27 atoms): 18 to 1,038 s each on 4 vCPUs (AMD EPYC, Intel Xeon).", "search by a learned potential (OrbMol-v2) plus a model of solvation, 3 runs (13 to 15 atoms): 31 to 148 s each on 16 vCPUs (AMD EPYC).", "relaxation of the lowest candidates by B3LYP-D4 in C-PCM water, in PySCF, 5 runs (3 to 15 atoms): 17 to 286 s each on 4 vCPUs (AMD EPYC, Intel Xeon).", "vibrations by B3LYP-D4 in C-PCM water, in PySCF, 3 runs (3 to 13 atoms): 7 to 184 s each on 4 vCPUs (AMD EPYC, Intel Xeon).", "search by a learned potential (OrbMol-v2) plus a model of solvation, 2 runs (3 to 4 atoms): 10 to 60 s each on 4 vCPUs (AMD EPYC)."]}